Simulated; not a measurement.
{"formula": "NpRh3", "space_group": "Pm-3m", "property": "Bader charges", "method": {"name": "r²SCAN, with Bader's analysis of the density", "program": "our DFT code", "known_error": "In our tests on over 100 crystals, our DFT code's and VASP's mean charges of an element differed by 0.01 e in the median, and by about 0.3 e at most, in perchlorates, where our DFT code's match a calculation with all the electrons."}, "notes": ["A Bader charge is not an oxidation state: in a salt it's usually smaller, and in an alloy it also counts how the atoms share the space.", "Our own script averages the atoms' charges, and gives any maximum of the density on a bond between two like atoms of a non-metal or metalloid to those atoms.", "Electrons between the atoms, as in an electride, count as an atom's unless the density has a maximum there.", "The values leave out spin–orbit coupling.", "The remaining notes are on the crystal's structure and ground state.", "A partly filled 5f shell has several states in r²SCAN, and a calculation can end in one that is up to 0.1 eV per atom above the lowest, with another gap and another ranking of the magnetic orders. In our tests, r²SCAN's volumes for metals with moments on uranium, plutonium or americium ran from 6% too small to 15% too large.", "The ground state's moments on neptunium are the spins alone, without the orbital moments that spin–orbit coupling brings. The real moments on neptunium, and their order, may be quite different, and in many such metals they vanish.", "DFT can miss strong correlation in the 5f bands of neptunium, so the real states at the Fermi level may be quite different.", "r²SCAN can give a metal moments that are too large, or that the real one lacks, and can choose the wrong order."], "caution": "The crystal's structure or ground state is in some doubt; see the notes after the results.", "structure": {"cell": {"a": 4.02}, "sites": [["Np", "1a", 0, 0, 0], ["Rh", "3c", 0, 0.5, 0.5]], "relaxed_in": "r²SCAN", "starting_structure": "a measured one from the Crystallography Open Database"}, "values": {"mean_charges_e": {"Np": 1.39, "Rh": -0.46}, "mean_basin_volumes_Å3": {"Np": 16.6, "Rh": 16.1}}, "ground_state": {"method": "r²SCAN", "program": "our DFT code", "energy_above_hull_meV_per_atom": 0, "magnetic_order": "antiferromagnetic"}, "notes_on_the_results": {"notes": ["The remaining notes are on the crystal's structure and ground state.", "In its magnetic order, a distortion strains the crystal by up to 0.3%, which is averaged out in the structure that is given."]}, "run_times": {"this_property": ["Our DFT code, r²SCAN single point with Bader charges (8 atoms, 648 k-points, spin-polarised): 1.8 min on 4 vCPUs (AMD EPYC)."]}}